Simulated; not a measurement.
{"step": "SiCl2CH2CHCH2* → SiClCH2CHCH2* + Cl*", "face": "NiSi(010)", "about": "Part of a network of reactions for the thermal atomic layer deposition of NiSi on itself. The slab was cut from the crystal at rev-vdW-DF2's lattice (a = 5.156, b = 3.364, c = 5.600 Å), and is 6.7 Å thick, with its lowest 40% of atoms held and Ni and Si outermost. In rev-vdW-DF2 its surface energy is 16% above that of the lowest face that was tried, (111), at chemical potentials midway between those of the film's equilibria with its two neighbouring solids. In rev-vdW-DF2's tests of this slab with Cl, CO and an adatom, a finer k-mesh than the energies' moved an energy of adsorption by up to 0.01 eV (0.9%), a wider cell (where the site was the same) by 0.05 eV (3.9%), and more held layers by 0.03 eV (2.3%), where the percentages are of those energies' mean size. Large adsorbates in the wide cell also shift the top atoms sideways, by up to 0.5 Å, which those tests don't cover. ", "method": "Plane-wave PAW DFT in our DFT code. rev-vdW-DF2 made the structures and vibrations, from starts that learned potentials proposed, and r²SCAN+rVV10, optB88-vdW and RPBE are single points on those structures. optB88-vdW is close kin to rev-vdW-DF2, so their agreement shows little, and RPBE has no dispersion, so it binds large fragments too weakly. A star marks what is adsorbed. Each fragment is alone in its cell on a clean face, where a film that grows is crowded and rough. Energies are electronic, with no zero-point energy unless they say so. The slab is Ni40Si40, with its lowest 32 atoms held, in a cell of 1.16 nm² by 22.5 Å, with a dipole correction. Its k-mesh is 2×2 shifted for structures and 3×3 shifted for energies, which are extrapolated from a Gaussian smearing of 0.2 eV. Each energy had a search for lower electronic states. rev-vdW-DF2's also tested for a magnet, and the other methods have spin only where it found one. Wavenumbers are with the slab held still, so by the reduced mass the stretch of a bond to one of its atoms is too low, by up to about half where that atom is much the lighter. Reactants and products are each at their lowest found, and apart, from runs that aren't among those timed here. Atoms count as bonded within 1.22 times the sum of their covalent radii plus 0.1 Å, and hollows of different stacking aren't told apart.", "search": "The learned potential PET-MAD began 18 scans and 40 guesses with the bonds half made, and refined the lowest, which it also tried at 24 other places. Another learned potential climbed from 32 copies of the lowest tops. DFT tried 3 of the lowest paths, and a lower one may exist. Moves between sites and conformers are taken to be faster than the step. One calculator jumped between all these structures, which is the likely cause of any warning on its trajectory's energy.", "known_errors": ["Against 15 barriers of small molecules on Ru, Rh, Ir and NiAl, derived from measurements (three are those of functionals that match molecular beams, one of them RPBE), the mean absolute error was 0.41 eV (46% of the mean size) in rev-vdW-DF2, 0.50 (55%) in r²SCAN+rVV10, 0.35 (39%) in optB88-vdW and 0.16 (18%) in RPBE. On average rev-vdW-DF2 put the 7 from the gas 0.56 eV (77%) too low, the 5 splittings on the surface 0.29 eV (31%) too low and the 3 recombinations 0.28 eV (22%) too high. In rev-vdW-DF2, 29 differences between them of over 0.2 eV (0.87 on average) were 58% off, and 86% had the right sign. So rev-vdW-DF2 missed our pass mark (0.2 eV and 25%, with differences under 50% off and 85% right in sign). RPBE met it. Trends between faces are barely tested. No measured case had a halogen, a precursor or a large ligand, or was on Mo or a silicide.", "A random 162 steps were searched again on PET-MAD alone, about three times as hard and from another seed. In rev-vdW-DF2 its top was over 0.1 eV lower (about 14% of a typical barrier) in 24, and that much higher in 11. Only 10 of the lower ones were converged saddles that lead to the products, and those were at most 0.5 eV lower.", "As a test of the program alone, VASP made r²SCAN+rVV10 single points on the same structures for 1099 steps of smaller fragments without spin. Its barriers differed from our DFT code's by a mean 0.004 eV (0.6% of their mean size), and by at most 0.03."], "outcome": "The top is a saddle that was converged on DFT's forces, with a negative curvature along its mode. DFT relaxations from its two sides gave the structures before and after it. Those could stop at 0.05 eV/Å, so either may be a shelf and no true minimum.", "top_above_the_reactants_eV": {"rev-vdW-DF2": 0.28, "r²SCAN+rVV10": 0.37, "optB88-vdW": 0.31, "RPBE": 0.25, "range": "0.12 eV, 40% of their mean size (0.09 eV without RPBE)"}, "reaction_energy_eV": {"rev-vdW-DF2": -0.17, "r²SCAN+rVV10": -0.17, "optB88-vdW": -0.12, "RPBE": -0.23, "range": "0.11 eV, 64% of their mean size (0.05 eV without RPBE)", "signs": "agree"}, "rates": {"about": "By transition-state theory, at kT/h over the highest in free energy of the top and the two sides, with no tunnelling, diffusion or count of equivalent paths. Where two fragments meet, a constant is per site, and is to be multiplied by both coverages. The adsorbate's atoms vibrate harmonically on a rigid slab, with imaginary modes and those under 50 cm⁻¹ raised to that, which understates the entropy of what is loosely bound.", "°C": [200, 300, 400], "forward": {"rev-vdW-DF2_zero_point_change_to_the_top_eV": -0.02, "rev-vdW-DF2_prefactor_over_the_top_at_300_°C_per_s": "4.4e+12", "log10_rate_constant_per_s": {"rev-vdW-DF2": [9.8, 10.3, 10.7], "r²SCAN+rVV10": [8.9, 9.6, 10.1], "optB88-vdW": [9.5, 10.1, 10.5], "RPBE": [10.2, 10.6, 10.9], "range": [1.3, 1.0, 0.8], "range_without_RPBE": [0.9, 0.7, 0.6]}}, "backward": {"rev-vdW-DF2_zero_point_change_to_the_top_eV": 0.0, "rev-vdW-DF2_prefactor_over_the_top_at_300_°C_per_s": "2.3e+12", "log10_rate_constant_per_s": {"rev-vdW-DF2": [7.4, 8.3, 8.9], "r²SCAN+rVV10": [6.6, 7.6, 8.3], "optB88-vdW": [7.7, 8.5, 9.1], "RPBE": [7.2, 8.1, 8.8], "range": [1.1, 0.9, 0.8], "range_without_RPBE": [1.1, 0.9, 0.8]}}}, "in_rev-vdW-DF2": {"apart": {"SiCl2CH2CHCH2*": "C to 1 Si (×2); Si to 1 Si; Cl to 1 Ni", "SiClCH2CHCH2*": "C to 1 Si (×2); Si to 1 Ni and 2 Si", "Cl*": "Cl to 1 Si"}, "along_the_path": {"before": {"eV_against_the_top_on_the_structures_mesh": -0.17, "parting_Si9–Cl11_Å": 2.33, "bonded": "C to 1 Si (×2); Si to 1 Ni and 1 Si; Cl to 1 Si"}, "top": {"eV_against_the_top_on_the_structures_mesh": 0.0, "parting_Si9–Cl11_Å": 3.21, "bonded": "C to 1 Si (×2); Si to 1 Ni and 1 Si; Cl to 1 Si"}, "after": {"eV_against_the_top_on_the_structures_mesh": -0.34, "parting_Si9–Cl11_Å": 4.21, "bonded": "C to 1 Si (×2); Si to 2 Ni and 1 Si; Cl to 1 Si"}}, "at_the_top": {"bonds_to_the_slab_Å": {"C1–Si(s)": [1.94], "C4–Si(s)": [1.94], "Si9–Ni(s)": [2.16], "Si9–Si(s)": [2.78], "Cl11–Si(s)": [2.15]}, "own_bonds_Å": {"C1–C4": 1.54, "C4–C6": 1.54, "C6–Si9": 1.9, "Si9–Cl10": 2.08}, "bader_charge_e": -1.63, "bader_charges_e": {"C1": -0.62, "C4": -0.59, "C6": -0.68, "Si9": 1.63, "Cl10": -0.74, "Cl11": -0.73}, "work_function_eV": {"clean": 5.01, "with_it": 4.8}, "d_band_centre_of_the_bonded_atoms_when_clean_eV": -1.77, "largest_move_of_a_slab_atom_Å": 0.2, "wavenumbers_cm-1": "33i 83 86 94 108 142 164 177 262 273 344 363 471 534 566 645 702 722 912 995 1003 1014 1075 1138 1186 1257 1358 1381 2904 2911 2918 2960 2975", "structure_Å": "C1 0.00 0.00 1.74; H2 -0.65 -0.25 2.60; H3 0.90 -0.63 1.81; C4 0.38 1.49 1.75; H5 -0.54 2.09 1.86; C6 1.38 1.90 2.85; H7 0.89 2.19 3.80; H8 2.07 1.07 3.09; Si9 2.45 3.29 2.14; Cl10 3.65 3.98 3.70; Cl11 -0.40 4.77 2.14; Si(s) -0.94 -0.36 0.09; Si(s) 1.10 2.06 0.04; Ni(s) 2.66 3.77 0.05; Si(s) -1.01 4.72 0.08"}}, "run_times": ["a search for a fragment's poses with the learned potential PET-MAD (91 atoms): 624 s on 16 vCPUs (Intel Xeon).", "a search for a step's saddles with the learned potential PET-MAD (91 atoms): 694 s on 16 vCPUs (Intel Xeon).", "rev-vdW-DF2 search for a saddle and its ends in our DFT code, with the learned potential PET-MAD choosing the steps (91 atoms): 1,311 s on 16 vCPUs (Intel Xeon).", "rev-vdW-DF2 relaxation of a slab in our DFT code (80 atoms): 40 s on 16 vCPUs (Intel Xeon).", "rev-vdW-DF2 single point on a slab in our DFT code, with a search for lower electronic states, 3 runs (80 to 91 atoms): 25 to 537 s each on 16 vCPUs (AMD EPYC, Intel Xeon).", "r²SCAN+rVV10 single point on a slab in our DFT code, with a search for lower electronic states, 2 runs (80 to 91 atoms): 243 to 299 s each on 16 vCPUs (Intel Xeon).", "optB88-vdW single point on a slab in our DFT code, with a search for lower electronic states, 2 runs (80 to 91 atoms): 48 to 57 s each on 16 vCPUs (AMD EPYC, Intel Xeon).", "RPBE single point on a slab in our DFT code, with a search for lower electronic states, 2 runs (80 to 91 atoms): 28 to 83 s each on 16 vCPUs (AMD EPYC, Intel Xeon).", "searches for saddles and their ends with a learned potential, and not DFT (91 atoms): 26 s on one shared H100.", "rev-vdW-DF2 force constants of an adsorbate by finite differences in our DFT code, 2 runs (91 atoms): 520 to 1,129 s each on 16 vCPUs (Intel Xeon)."]}